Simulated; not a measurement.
{"material": "amorphous Si₄₂Al₂₃Ba₂₃Sr₁₂ oxynitride with 44% N", "nominal_atomic_percent": {"Al": 10.19, "Ba": 10.19, "N": 24.52, "O": 31.2, "Si": 18.6, "Sr": 5.31}, "how_its_cells_were_made": "The learned potential PET-MAD-S 1.6 cooled 6 melts of about 98 atoms (starting temperature 3500 to 4500 K) at 78 to 99 K/ps, with its pressure corrected to DFT's, to 45% of their starting temperature, and then to 300 K in a few ps. VASP, in r²SCAN+rVV10 without spin, then relaxed each glass's atoms and volume at 0 K. Springs kept the hot anions from pairing. So fast a quench leaves more disorder than a real glass has, and the composition may really crystallise or unmix.", "cell": "Number 5 of 6. One cell's values scatter about the glass's.", "atoms_in_the_cell": {"Al": 10, "Ba": 10, "N": 24, "O": 30, "Si": 18, "Sr": 5}, "structure": {"method": "A learned potential's quench, last relaxed in r²SCAN+rVV10 by our DFT code.", "cubic_cell_side_angstrom": 11.209, "positions_angstrom": {"Al": [[10.17, 5.58, 6.1], [4.72, 7.4, 7.32], [2.44, 8.49, 2.72], [2.58, 1.64, 2.36], [4.4, 8.92, 4.83], [7.82, 2.9, 2.45], [9.57, 9.51, 9.44], [2.13, 7.19, 0.43], [0.17, 1.41, 0.37], [7.98, 7.86, 2.51]], "Ba": [[5.44, 10.8, 2.21], [10.91, 9.07, 5.96], [8.08, 3.77, 10.62], [10.72, 9.56, 1.96], [7.08, 6.49, 9.47], [0.66, 4.11, 8.41], [3.61, 1.59, 10.02], [0.59, 4.74, 1.65], [1.65, 7.55, 8.52], [10.54, 2.25, 4.59]], "N": [[4.2, 5.92, 8.27], [8.97, 8.38, 10.77], [2.16, 2.53, 6.69], [7.62, 10.43, 0.87], [2.42, 1.26, 4.11], [6.28, 8.99, 9.97], [9.07, 4.16, 2.25], [0.12, 1.16, 8.35], [3.43, 10.24, 5.73], [4.19, 9.01, 8.15], [3.75, 7.56, 10.59], [2.33, 6.69, 2.23], [1.21, 0.09, 10.76], [7.21, 2.69, 6.04], [7.78, 11.15, 5.58], [4.1, 3.59, 4.8], [2.3, 0.0, 8.14], [9.12, 0.14, 9.99], [3.9, 10.37, 10.64], [1.45, 9.55, 3.84], [0.04, 9.51, 8.78], [0.74, 0.15, 5.81], [9.79, 3.9, 6.71], [9.52, 6.97, 1.87]], "O": [[2.36, 5.49, 10.46], [8.35, 9.39, 3.3], [9.97, 5.76, 4.34], [1.45, 3.76, 4.23], [0.34, 7.27, 11.2], [5.71, 1.43, 4.2], [9.59, 5.69, 10.53], [8.63, 2.14, 8.4], [6.79, 7.94, 1.22], [2.89, 0.13, 1.61], [10.46, 2.46, 10.4], [1.3, 2.31, 1.34], [7.23, 4.3, 8.02], [6.28, 3.71, 3.04], [8.37, 8.51, 5.53], [8.2, 1.69, 3.63], [4.8, 0.57, 7.81], [8.52, 9.02, 8.04], [6.54, 7.39, 7.08], [2.0, 9.02, 0.99], [4.13, 8.69, 3.1], [0.57, 6.17, 6.56], [6.08, 9.31, 4.58], [4.16, 2.44, 2.22], [7.69, 1.86, 0.91], [10.02, 0.74, 1.27], [9.03, 6.6, 7.04], [4.24, 7.33, 5.62], [7.56, 6.38, 3.42], [5.11, 5.15, 10.81]], "Si": [[5.0, 2.82, 3.58], [3.93, 5.92, 9.95], [7.61, 9.73, 4.74], [8.56, 0.49, 0.47], [2.53, 2.76, 5.0], [2.5, 10.43, 0.34], [9.06, 5.66, 2.97], [8.28, 3.33, 7.2], [2.05, 10.88, 4.79], [9.89, 1.44, 9.18], [8.08, 7.88, 6.97], [0.88, 10.9, 9.09], [7.24, 1.41, 4.94], [1.34, 1.06, 7.08], [4.57, 8.99, 9.91], [9.91, 7.04, 0.15], [7.37, 9.02, 0.04], [3.73, 10.53, 7.41]], "Sr": [[6.57, 5.29, 5.34], [4.93, 6.4, 1.79], [2.33, 5.91, 4.78], [4.9, 3.03, 7.11], [7.06, 11.02, 8.08]]}}, "density": {"method": "The volume that VASP's r²SCAN+rVV10 gave after the learned potential's quench.", "known_error": "It was 4% from the measured density (root mean square) in 45 oxide glasses and dense films.", "g_per_cm3": 4.01}, "thermal_conductivity": {"method": "Calculated by the harmonic theory of Allen and Feldman, in r²SCAN+rVV10 without spin, by our plane-wave PAW DFT code. That relaxed the cell's atoms again at its volume, to 0.003 eV/Å, and found its force constants by perturbation theory, at 500 eV and Γ. They were interpolated to 4×4×4 wavevectors, with the long-ranged forces of the Born charges. A mode's diffusivity sums its couplings to the others by the heat flux, and we gave that sum's delta function a Gaussian's standard deviation of 1.4 meV, which is four spacings of the lower half of the modes. The modes have Bose–Einstein statistics, and the structure is frozen at every temperature. Anharmonicity, the long free paths of sound waves, any electrons' heat and a film's interfaces are left out.", "known_error": "It usually reads low, and it failed its check on films. For about 55 bulk oxide glasses at room temperature, it gave a median 0.8 of the measured value, and 0.65 to 1.1 for eight in ten. About a quarter of those were measured as diffusivities, which we multiplied by our own heat capacities. For 19 oxide and nitride films the median was 0.8 too, but that range was 0.5 to 1.6, and it predicted the changes between one laboratory's films no better than assuming none. In–Zn and In–Ga–Zn oxides read 0.45 to 0.75, and no oxide of Hf or Zr could be checked. Other temperatures are nearly unchecked, and the cold values can be much lower still, as Si₃N₄'s was at 100 K.", "at_300_k_w_per_m_k": 0.694, "along_x_y_and_z_at_300_k_w_per_m_k": [0.683, 0.577, 0.824], "by_temperature_w_per_m_k": {"100 K": 0.337, "150 K": 0.472, "200 K": 0.57, "250 K": 0.642, "300 K": 0.694, "400 K": 0.764, "500 K": 0.806, "600 K": 0.832}}, "dielectric_response": {"method": "Perturbation theory in r²SCAN+rVV10 by our DFT code, on a shifted 2×2×2 mesh, with the ions' part from the harmonic modes at Γ. One soft mode can dominate that part in a cell.", "known_error": "These weren't themselves checked against measurements. In 356 oxide cells both constants were a median 2% above those of a method in VASP, whose static constant erred by about 25% against measured oxides. That one was 1.6 to 1.8 times too high for five of nine films with much La or Zr, and only 0.4 to 0.6 of the four highest measured constants, those of Nb₂O₅, SrTa₂O₆, LaLuO₃ and a bismuth borate.", "electronic_dielectric_constant": 3.51, "static_dielectric_constant": 12.5, "mean_born_charges_e": {"Al": 2.62, "Ba": 2.65, "N": -2.39, "O": -2.04, "Si": 2.98, "Sr": 2.47}}, "run_times": ["r²SCAN+rVV10 relaxation, perturbation theory with a field and Allen–Feldman sums in our DFT code (97 atoms): 432 s on 16 vCPUs (AMD EPYC)."]}